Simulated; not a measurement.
{"formula": "Sr2SeBr2", "space_group": "R-3m", "property": "effective masses", "method": {"name": "r²SCAN+rVV10 without spin–orbit coupling or phonons, as the bare bands' conductivity masses, averaged over each edge's carriers at 300 K", "program": "The DFT code and BoltzTraP2 26.3.1", "known_error": "In our tests against HSE06 with spin–orbit coupling, r²SCAN's mean masses were 8% off for the electrons of 12 semiconductors and 13% off for the holes of nine, which were mostly too light."}, "notes": ["A carrier's mass is the harmonic mean over directions.", "The distance to the next band is the least at one k-point, among the states within 0.1 eV of the edge.", "Spin–orbit coupling splits a degenerate valence top, and can make the holes' density-of-states mass lighter.", "Coordinates of k are in the reciprocal axes of the conventional cell.", "The remaining notes are on the crystal's structure and ground state.", "The gap in r²SCAN+rVV10 is typically 20 to 30% too narrow, by our tests."], "values": {"electron_mass_mₑ": 0.71, "electron_masses_by_direction_mₑ": {"in the ab plane": 0.52, "along c": 2.7}, "electron_density_of_states_mass_mₑ": 2.0, "effective_density_of_conduction_states_at_300_K_per_cm3": 6.9e+19, "conduction_bottom_at": "zone-boundary point k = (0, 0.5, 1)", "distance_to_the_next_conduction_band_eV": 1.44, "hole_mass_mₑ": 2.0, "hole_masses_by_direction_mₑ": {"in the ab plane": 1.4, "along c": 19}, "hole_density_of_states_mass_mₑ": 3.8, "effective_density_of_valence_states_at_300_K_per_cm3": 1.9e+20, "valence_top_at": "Γ", "distance_to_the_next_valence_band_eV": 0.0}, "structure": {"cell": {"a": 4.47, "c": 29.426}, "sites": [["Sr", "6c", 0, 0, 0.3942], ["Se", "3a", 0, 0, 0], ["Br", "6c", 0, 0, 0.2183]], "relaxed_in": "r²SCAN+rVV10", "starting_structure": "a calculated one from the Alexandria database"}, "ground_state": {"method": "r²SCAN+rVV10", "program": "dft", "energy_above_hull_meV_per_atom": 41, "magnetic_order": "none"}, "notes_on_the_results": {"notes": ["Two bands meet at the valence top, to within 5 meV."]}, "run_times": {"this_property": ["r²SCAN+rVV10 single point with band energies, 3 runs (5 atoms, 50 k-points): from 5 s (bands at 1 k-point) to 9 s (bands at 80 k-points) on 4 vCPUs (AMD EPYC), summing to 20 s.", "r²SCAN+rVV10 single point with band energies, 4 runs (5 atoms, 50 k-points): from 6 s (bands at 217 k-points) to 8 s (bands at 320 k-points) on 16 vCPUs, summing to 28 s.", "BoltzTraP2, band interpolation and Boltzmann transport (5 atoms, 4 bands, 562 irreducible k-points): 33 s on 4 vCPUs (AMD EPYC).", "Together these used 11 vCPU-minutes."]}}